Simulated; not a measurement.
{"formula": "AgAl2", "space_group": "P4/nmm", "property": "optical response and colour of a metal", "method": {"name": "r²SCAN", "program": "dft", "known_error": "In our tests on 21 metals, its reflectance near 633 nm missed the measured one by 4 percentage points in the median, but by 19 to 28 in copper, TiN and AuAl₂, and in an earlier test by 38 in VN."}, "notes": ["The spectrum is that of independent particles, without local fields or spin–orbit coupling. The free electrons' damping isn't calculated, but taken as 0.1 eV. The transitions between bands are smeared by 0.1 eV, and their lifetimes, which would smooth peaks and dips, are left out.", "A reflectance is a flat surface's at normal incidence, and the colour is that of its mirror reflection in daylight. They and ε are means over polarisations. The film is free-standing and has that mean ε, and the sunlight is AM1.5G. The sphere is far smaller than the wavelength, and a value for a range is a mean over photon energy.", "r²SCAN puts the filled d bands of Ag too high, so any transitions from them begin too low, in a true metal by some tenths of an eV.", "The lowest plasmon is taken as the first energy at which ε₁ rises through zero with an ε₂ under 2, or under 5 if that zero is sharp. The strongest peak of energy loss can lie far higher. Over 8 eV ε₁ often grazes zero, so the plasmon can be many eV wide, and another zero could have counted. Its energy hasn't been tested against measurement."], "caution": "The crystal's structure or ground state is in some doubt; see the notes after the results.", "values": {"unscreened_plasma_energy_of_free_electrons_eV": 8.2, "least_unscreened_plasma_energy_over_polarisations_eV": 5.84, "polarisation_of_plasmon_and_onset": "across c", "lowest_plasmon_eV": 13.64, "interband_onset_eV": null, "reflectance_percent": {"450 nm": 88, "550 nm": 86, "633 nm": 81, "650 nm": 80}, "permittivity_at_633_nm": {"ε1": -34, "ε2": 53}, "interband_ε2": {"0.5 eV": 87, "0.75 eV": 54, "1 eV": 56, "1.25 eV": 50, "1.5 eV": 43, "2 eV": 49, "3 eV": 7.2, "5 eV": 1.8}, "plasmonic_quality_−ε1/ε2_at_633_nm": 0.64, "colour_CIELAB": {"L*": 94, "a*": -1, "b*": -2, "C*": 3}, "sunlight_absorbed_by_an_opaque_piece_percent": 18, "daylight_through_a_10_nm_film_percent": 6, "width_of_hyperbolic_range_eV": 0.0, "absorption_of_a_small_sphere_in_water_um2_per_um3": {"400 to 700 nm": 3.7, "700 to 1350 nm": 1.9}, "mean_interband_ε2_from_800_to_2500_nm": 56}, "structure": {"origin_choice": 2, "cell": {"a": 2.849, "c": 12.027}, "sites": [["Ag", "2c", 0.25, 0.25, 0.0914], ["Al", "2c", 0.25, 0.25, 0.4166], ["Al", "2c", 0.25, 0.25, 0.7478]], "relaxed_in": "r²SCAN", "starting_structure": "a calculated one from the Alexandria database"}, "ground_state": {"method": "r²SCAN", "program": "dft", "energy_above_hull_meV_per_atom": 10, "magnetic_order": "none"}, "notes_on_the_results": {"notes": ["The free electrons' plasma energy is 8.20 eV (9.2 across c and 5.8 along c). The plasmon is given for light polarised across c, where the crystal conducts best. With the transitions between bands, the lowest plasmon lies at 13.64 eV, where that polarisation's ε₁ rises through zero and ε₂, with the free electrons' part, is 0.76.", "Up to 8 eV, the mean ε₂ of the transitions between bands has local peaks of 57 at 1.8 eV and 2.5 at 5.8 eV. For light polarised across c, the ε₂ of the transitions between bands is already over 1 at 0.3 eV, the lowest energy that is looked at, so no onset is given. A clear window, in which it stays under 1 just above the plasmon, is looked for only where the plasmon lies under 5 eV.", "At 633 nm, depending on the polarisation, it reflects 85% across c and 75% along c, a contrast of 10 points.", "Between 0.5 and 5 eV, a small sphere of it in water absorbs with its most prominent peak at 1.64 eV, where its cross-section for each volume is 2.9 μm² per μm³ and ε is −27 + 43i for the polarisation that absorbs most. By 5 eV that cross-section has risen further, to 126. The sphere's plasmon needs ε₁ near −3.5 and a small ε₂.", "From 0.85 eV to 1.91 eV, ε₁ is negative for one polarisation and positive for another. But to count as hyperbolic it has to be larger in size than ε₂ in both, and no such range is 0.05 eV wide. Within that stretch it comes nearest at 1.00 eV, where ε is −74 + 65i across c and 18 + 58i along c.", "The remaining notes are on the crystal's structure and ground state.", "Another structure of this formula, one from Alexandria in space group P-3m1, lies 7 meV per atom below the crystal."]}, "run_times": {"this_property": ["r²SCAN single point with independent-particle optics (6 atoms, 676 k-points, 338-point k-mesh for the optics, 56 bands, k·p interpolation between the k-points): 63 s on 4 vCPUs (Intel Xeon)."]}}